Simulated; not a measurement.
{"formula": "TaW2Mo5", "space_group": "I4/mmm", "property": "electric field gradients and quadrupole couplings", "method": {"name": "r²SCAN", "program": "dft", "known_error": "In our tests on 74 crystals, 83 quadrupole couplings of various elements lay typically 10% from the measured ones, and within 25% four times in five, though small ones can be far off."}, "notes": ["The gradients are for atoms at rest. Vzz is the tensor's principal value of largest size. A coupling is the size of eQVzz/h, for the isotope's tabulated quadrupole moment Q (Stone, IAEA, INDC(NDS)-0833, 2021). A site's number counts its element's sites in the structure's order.", "Spin–orbit coupling is left out, which can move the gradients at and beside Ta and W. In our tests it moved some heavy elements' by next to nothing, and Bi's in Bi₂Se₃ by over half.", "We haven't compared a gradient at W with measurement, so the known error doesn't cover it."], "caution": "Some of these results are doubtful; see the notes after them.", "values": {"sites": {"Ta": {"Vzz_1e21_V_per_m2": 1.73, "asymmetry": 0.0, "isotope": "181Ta", "quadrupole_coupling_size_MHz": 133, "highest_NQR_line_MHz": 28.5}, "W": {"Vzz_1e21_V_per_m2": -3.92, "asymmetry": 0.39}, "Mo1": {"Vzz_1e21_V_per_m2": -1.31, "asymmetry": 0.0, "Vzz_axis": "along c", "isotope": "95Mo", "quadrupole_coupling_size_MHz": 0.696, "highest_NQR_line_MHz": 0.209}, "Mo2": {"Vzz_1e21_V_per_m2": 1.87, "asymmetry": 0.92, "Vzz_axis": "at 26° to its shortest bond (to Ta)", "isotope": "95Mo", "quadrupole_coupling_size_MHz": 0.992, "highest_NQR_line_MHz": 0.266}}}, "structure": {"cell": {"a": 6.345, "c": 6.341}, "sites": [["Ta", "2a", 0, 0, 0], ["W", "4c", 0, 0.5, 0], ["Mo", "2b", 0, 0, 0.5], ["Mo", "8f", 0.25, 0.25, 0.25]], "relaxed_in": "r²SCAN", "starting_structure": "a guess, made by putting other elements into another crystal's structure, and relaxing or resizing it with learned potentials"}, "ground_state": {"method": "r²SCAN", "program": "dft", "energy_above_hull_meV_per_atom": 6, "magnetic_order": "none"}, "notes_on_the_results": {"notes": ["By Löwdin's projections, Mo1's d orbitals hold 5.21 electrons, and dxy + dx²−y² − (dxz + dyz)/2 − dz² is −0.02, with z along the axis of Vzz; Mo2's d orbitals hold 5.32 electrons, and dxy + dx²−y² − (dxz + dyz)/2 − dz² is −0.05, with z along the axis of Vzz. These counts move charge from anions to cations, so they compare only between sites with like neighbours, and to about 0.03 electron. A positive imbalance makes Vzz more positive, but uneven p orbitals, which aren't counted, often outweigh it.", "At Ta and W, a coarser mesh of k-points may change the gradient by up to a quarter, or by 0.04 × 10²¹ V/m² where it is small.", "Where the asymmetry is near 1, Vzz's sign and axis say little."]}, "run_times": {"this_property": ["r²SCAN single point with electric field gradients (8 atoms, 2,916 k-points): 11 s on 16 vCPUs (AMD EPYC).", "r²SCAN single point with electric field gradients (8 atoms, 1,372 k-points): 20 s on 4 vCPUs (AMD EPYC).", "r²SCAN single point (8 atoms, 9×9×9 k-mesh): 19 s on 4 vCPUs (AMD EPYC).", "Together these used 5.5 vCPU-minutes."]}}